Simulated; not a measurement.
{"formula": "BaMn4O8", "space_group": "I4/m", "property": "vacancy", "of": {"defect": "Mn vacancy", "charge": 0}, "method": {"name": "r²SCAN+U (U = 1.7 eV on Mn) supercell, relaxed in a fixed cell", "program": "dft", "known_error": ""}, "notes": ["The remaining notes are on the crystal's structure and ground state.", "r²SCAN+U can choose the wrong magnetic order, or give one to a crystal that really has none."], "caution": "The crystal's structure or ground state is in some doubt; see the notes after the results.", "values": {"formation_energy_with_its_atom_put_in_its_element_eV": null, "element_as": null, "change_of_net_moment_muB": null}, "structure": {"cell": {"a": 9.622, "c": 3.11}, "sites": [["Ba", "2a", 0, 0, 0], ["Mn", "8h", 0.1516, 0.3361, 0], ["O", "8h", 0.0418, 0.6675, 0], ["O", "8h", 0.3055, 0.6507, 0]], "relaxed_in": "r²SCAN+U (U = 1.7 eV on Mn)", "starting_structure": "a calculated one from the Materials Project"}, "ground_state": {"method": "r²SCAN+U", "program": "dft", "energy_above_hull_meV_per_atom": 56, "magnetic_order": "ferromagnetic"}, "notes_on_the_results": {"notes": ["Its energy isn't settled. The crystal itself has a lower form, into which the defect lets it relax. With the atom put back, the supercell of 65 atoms relaxes to 5 meV per atom under the crystal, or 0.32 eV in all. There Ba has moved furthest, by 0.24 Å, and to within 0.1 Å the space group is Cm. In a metal, so small a gain may come from the sampling of k-points. In a supercell of 65 atoms that repeats every 9.6 Å, the calculation gave 5.27 eV for the vacancy on Mn, against Mn's fitted energy. The vacancy is set against the supercell relaxed without it, which lies 0.32 eV under the undistorted crystal. The cell's net moment changed by −7.00 μB. A lone vacancy's energy in this crystal may be very different, so nothing here counts as a value. A learned potential (PET-OMat) finds the crystal itself ready to distort, as DFT does, so DFT started from the undistorted crystal. Other minima weren't looked for, and one may be lower.", "The remaining notes are on the crystal's structure and ground state.", "The crystal's relaxation began in space group C2/m with 13 atoms in the primitive cell, and ended within 0.03 Å of the higher symmetry of space group I4/m.", "Another structure of this formula, one from the Materials Project in space group P-1, lies 23 meV per atom below the crystal.", "The crystal comes out as a metal with its U, which suits insulators: a U favours moments, and an order of charges or orbitals that would open a gap can be missed."]}, "run_times": {"this_property": ["The learned potential PET-OMat, relaxations of a supercell with a vacancy (64 atoms, 2 defect positions): 1.9 min on 16 vCPUs (AMD EPYC).", "r²SCAN+U relaxation in a fixed cell, 3 runs (3×3×3 k-mesh, spin-polarised): from 3.8 min (64 atoms, 14 steps) to 4.2 min (65 atoms, 15 steps) on 16 vCPUs (AMD EPYC), summing to 12 min.", "r²SCAN+U single point, 4 runs (spin-polarised): from 98 s (13 atoms, 960 k-points) to 8.1 min (65 atoms, 192 k-points) on 16 vCPUs (AMD EPYC), summing to 24 min.", "r²SCAN+U single point (13 atoms, 135 k-points, spin-polarised): 17 s on 4 vCPUs (AMD EPYC).", "Together these used 10 vCPU-hours.", "Its runs, timed or not, include those on the perfect crystal, but not any shared ones behind its element's energy."]}}